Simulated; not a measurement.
{"formula": "Rb2K2F5", "space_group": "Cmce", "property": "electric field gradients and quadrupole couplings", "method": {"name": "r²SCAN", "program": "dft", "known_error": "In our tests on 74 crystals, none a known magnet or with a U, 83 quadrupole couplings lay typically 10% from the measured ones, but small ones can be far off, and in four salts with nearly degenerate d orbitals Fe's Mössbauer splittings were mostly 1.6 to 3 times too large."}, "notes": ["The gradients are for atoms at rest. Vzz is the tensor's principal value of largest size. A coupling is the size of eQVzz/h, for the isotope's tabulated quadrupole moment Q (Stone, IAEA, INDC(NDS)-0833, 2021). A site's number counts its element's sites in the structure's order.", "The gradients are those of the magnetic state, whose order, uneven filling of the orbitals or slight distortion can give a site a gradient or an asymmetry that the structure's symmetry forbids. Where it makes a site's atoms differ, the largest is given. An NQR line leaves out the hyperfine field of that order, which would split it.", "The remaining notes are on the crystal's structure and ground state.", "r²SCAN can give a metal moments that are too large, or that the real one lacks, and can choose the wrong order."], "caution": "Some of these results are doubtful; see the notes after them.", "values": {"sites": {"Rb": {"Vzz_1e21_V_per_m2": -7.31, "asymmetry": 0.49, "isotope": "87Rb", "quadrupole_coupling_size_MHz": 23.6, "highest_NQR_line_MHz": 12.3}, "K": {"Vzz_1e21_V_per_m2": -1.43, "asymmetry": 0.08, "Vzz_axis": "at 19° to its shortest bond (to F)", "isotope": "39K", "quadrupole_coupling_size_MHz": 2.08, "highest_NQR_line_MHz": 1.04}, "F1": {"Vzz_1e21_V_per_m2": -1.76, "asymmetry": 0.11}, "F2": {"Vzz_1e21_V_per_m2": 11.2, "asymmetry": 0.0}}}, "structure": {"cell": {"a": 13.905, "b": 7.055, "c": 7.077}, "sites": [["Rb", "8d", 0.1939, 0, 0], ["K", "8f", 0, 0.1633, 0.3367], ["F", "4a", 0, 0, 0], ["F", "16g", 0.1293, 0.1346, 0.6346]], "relaxed_in": "r²SCAN", "starting_structure": "a calculated one from the Alexandria database"}, "ground_state": {"method": "r²SCAN", "program": "dft", "energy_above_hull_meV_per_atom": 55, "magnetic_order": "ferromagnetic", "kind_of_order_is_decided_in_this_method": false}, "notes_on_the_results": {"notes": ["Among the atoms of K, Vzz lies along 2 different directions.", "At Rb, F1 and F2, a coarser mesh of k-points may change the gradient by up to a quarter, or by 0.04 × 10²¹ V/m² where it is small.", "The remaining notes are on the crystal's structure and ground state.", "The magnetic order is undecided, since the lowest states are too close to rank with confidence.", "The crystal's carriers and moments are those of holes in its anions' p bands. A functional without exact exchange spreads such holes too far, and so can a hybrid on the same symmetric structure. A real crystal would probably trap them, on single anions or in bonds between two, and not be a magnetic metal."]}, "run_times": {"this_property": ["r²SCAN single point with electric field gradients, 2 runs (18 atoms, spin-polarised): 75 s (300 k-points) and 96 s (640 k-points) on 16 vCPUs (Intel Xeon)."]}}